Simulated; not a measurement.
{"formula": "BaTeS3", "space_group": "Pnma", "property": "Seebeck coefficient against doping and temperature", "of": {"carriers": "electrons"}, "method": {"name": "Boltzmann equation at a constant relaxation time, on HSE06's bands with spin–orbit coupling, as our own script fitted them to its levels and r²SCAN's", "program": "The DFT code and BoltzTraP2 26.3.1", "known_error": "In our only tests with gaps over 1 eV in r²SCAN, on three oxides and TiCoSb, whose gaps reach 2.2 eV, it fell short of all 14 measured coefficients, typically by a third. Our checks add no k-points between the lines that a note describes, so a value can occasionally be off by several times what they show, above all where many bands cross near an edge, as in a supercell."}, "notes": ["Each mass is that of one parabolic band with as many electrons and the same conductivity or Seebeck coefficient.", "The values without an axis are for grains of all orientations side by side.", "While one sign of carrier conducts, the coefficient depends on how the relaxation time changes with energy, and not on its length. The second set of values has scattering in proportion to the density of states, which in doped crystals missed measurements by more, nearly always falling short, and sometimes had the wrong sign.", "The highest power factor is sought among the dopings of 10¹⁷ to 10²¹ per cm³ that give the coefficient the carriers' own sign, and leave the Fermi level within 0.5 eV of the gap.", "Doping only moves the Fermi level in the static crystal's bands, which is crude at 10²¹ per cm³. Phonon drag and polarons are left out, and whether the crystal can be so doped or so heated isn't calculated.", "The remaining notes are on the crystal's structure and ground state.", "The gap in r²SCAN+rVV10 is typically 20 to 30% too narrow, by our tests."], "values": {"net_doping_per_cm3": [1e+18, 1e+19, 1e+20, 1e+21], "seebeck_coefficient_microvolt_per_K": {"300 K": [-598, -400, -205, -46], "600 K": [-668, -470, -273, -94], "900 K": [-713, -514, -317, -132]}, "seebeck_coefficient_with_scattering_by_density_of_states_microvolt_per_K": {"300 K": [-570, -372, -179, -15], "600 K": [-634, -435, -238, -54], "900 K": [-673, -475, -277, -89]}, "seebeck_coefficient_by_axis_microvolt_per_K": {"a": {"300 K": [-617, -418, -219, -24], "600 K": [-659, -461, -261, -53], "900 K": [-686, -487, -288, -86]}, "b": {"300 K": [-600, -402, -207, -55], "600 K": [-675, -477, -280, -105], "900 K": [-721, -522, -325, -139]}, "c": {"300 K": [-580, -382, -191, -34], "600 K": [-654, -455, -259, -86], "900 K": [-705, -507, -310, -135]}}, "conductivity_over_relaxation_time_1e18_per_ohm_m_s": {"300 K": [0.022, 0.22, 2.1, 16], "600 K": [0.018, 0.18, 1.8, 14], "900 K": [0.015, 0.15, 1.5, 12]}, "conductivity_over_relaxation_time_by_axis_1e18_per_ohm_m_s": {"a": {"300 K": [0.0096, 0.096, 0.99, 7.7], "600 K": [0.0085, 0.085, 0.83, 5.8], "900 K": [0.0065, 0.065, 0.63, 4.4]}, "b": {"300 K": [0.04, 0.4, 3.9, 31], "600 K": [0.035, 0.35, 3.4, 29], "900 K": [0.03, 0.3, 3.0, 26]}, "c": {"300 K": [0.015, 0.15, 1.4, 8.6], "600 K": [0.011, 0.11, 1.1, 7.5], "900 K": [0.0089, 0.089, 0.87, 6.8]}}, "fermi_level_above_the_conduction_band_bottom_eV": {"300 K": [-0.12, -0.06, 0.0, 0.14], "600 K": [-0.29, -0.18, -0.05, 0.12], "900 K": [-0.49, -0.31, -0.13, 0.1]}, "conductivity_mass_in_electron_masses": {"300 K": [1.3, 1.3, 1.3, 1.8], "600 K": [1.5, 1.6, 1.6, 2.0], "900 K": [1.9, 1.9, 1.9, 2.3]}, "seebeck_mass_in_electron_masses": {"300 K": [2.2, 2.2, 2.2, 1.5], "600 K": [1.9, 1.9, 1.9, 1.7], "900 K": [1.8, 1.8, 1.8, 1.7]}, "highest_power_factor_over_relaxation_time_1e10_W_per_m_K2_s": {"300 K": 9.3, "600 K": 17, "900 K": 23}, "doping_at_that_power_factor_per_cm3": {"300 K": 2e+20, "600 K": 3e+20, "900 K": 5e+20}, "seebeck_coefficient_at_that_power_factor_microvolt_per_K": {"300 K": -165, "600 K": -175, "900 K": -178}, "gap_of_these_bands_eV": 2.64}, "structure": {"cell": {"a": 7.435, "b": 6.912, "c": 10.981}, "sites": [["Ba", "4c", 0.245, 0.25, 0.0869], ["Te", "4c", 0.4767, 0.25, 0.7552], ["S", "4c", 0.1309, 0.25, 0.5556], ["S", "8d", 0.1232, 0.514, 0.8416]], "relaxed_in": "r²SCAN+rVV10", "starting_structure": "a calculated one from the Materials Project"}, "ground_state": {"method": "r²SCAN+rVV10", "program": "dft", "energy_above_hull_meV_per_atom": 0, "magnetic_order": "none"}, "notes_on_the_results": {"notes": ["The bands are r²SCAN's, corrected by a fit to HSE06's own levels at 35 k-points. Near the edges the fit misses a point that is left out of it by about 3 meV, on average.", "The bands have a gap of 2.64 eV, against a gap of 2.11 eV in r²SCAN with spin–orbit coupling.", "Within 0.3 eV of their bottom, the conduction bands have minima at a point near k = (0.12, 0, 0.39) (2 valleys) and at the zone-boundary point k = (0.5, 0, 0.5) (one valley, shared by 2 bands, 0.26 eV higher). Here k is in the reciprocal axes of the conventional cell. Valleys with a barrier of under 15 meV between them count as one. Where two bands cross, the interpolation can make the crossing look like a valley.", "The sums count the calculated bands' states within 1.2 eV of the band edges, with BoltzTraP2's limit on the Fermi function's argument (fd._FD_XMAX) set to 60. For the second set, our script finds the mean squared velocity at each energy in bins of 0.005 meV, on up to eight randomly shifted k-meshes.", "BoltzTraP2 interpolated the bands from 383 k-points that symmetry leaves distinct, and misses further points near the edges by about 2 meV. The crystal's lattice planes lie up to 11.0 Å apart, so each k-point near a band edge was put on a line of 12 across the zone, at right angles to those planes. As a check, the sums were repeated with lines of half as many, and with a Fourier series that is smoother from one line to the next, each time with other random shifts. That changes the given tables of Seebeck coefficients and conductivities by 2% or less, with a coefficient's size taken as at least 86 μV/K and at most 500."]}, "run_times": {"this_property": ["r²SCAN single point, 2 runs (20 atoms): 11 s (24 k-points) and 19 s (72 k-points) on 4 vCPUs (AMD EPYC).", "r²SCAN single point with band energies, 2 runs (20 atoms, 24 k-points): 7 s (bands at 16 k-points) and 10 s (bands at 44 k-points) on 16 vCPUs (AMD EPYC).", "r²SCAN single point with band energies (20 atoms, 24 k-points, bands at 14 k-points): 16 s on 4 vCPUs (AMD EPYC).", "r²SCAN+SOC single point with band energies, 6 runs (20 atoms, 24 k-points): from 15 s (bands at 5 k-points) to 68 s (bands at 58 k-points) on 16 vCPUs (AMD EPYC), summing to 4.4 min.", "Gaussian-process model of a hybrid's correction to the bands, 3 runs: 2 s each on 4 vCPUs (AMD EPYC), summing to 6 s.", "HSE06+SOC single point with band energies, 3 runs (20 atoms, 8 k-points, light settings): from 1.7 min (bands at 9 k-points) to 2.6 min (bands at 12 k-points) on 32 vCPUs (AMD EPYC), summing to 6.4 min.", "r²SCAN+SOC single point with band energies, 3 runs (20 atoms, 24 k-points, bands at 74 k-points): 3.7 to 6.3 min each on 16 vCPUs (Intel Xeon), summing to 15 min.", "BoltzTraP2, band interpolation and Boltzmann transport, 3 runs (20 atoms): from 13 s (20 bands, 306 irreducible k-points) to 20 s (19 bands, 383 irreducible k-points) on 4 vCPUs (AMD EPYC), summing to 46 s.", "BoltzTraP2, band interpolation and search for valleys (20 atoms, 19 bands, 167 irreducible k-points): 2 s on 4 vCPUs (AMD EPYC).", "Together these used 8.9 vCPU-hours."]}}